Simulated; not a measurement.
{"formula": "Ti4N", "space_group": "Cmmm", "property": "relaxed structure and formation energy", "method": {"name": "r²SCAN", "program": "dft", "known_error": "On compounds other than oxides and halides in our tests, it missed measured formation enthalpies by 0.06 eV per atom and volumes by 1.6% on average. Its competing phases and elements may have used one too. Put on one zero, their energies agreed within 0.13 meV per atom in nine of ten, but about one magnetic run in fifty ended in another state."}, "notes": ["A learned potential took the relaxation's first steps, and DFT finished it. No distortion of lower symmetry was looked for, except any that an order of spins or orbitals brings, so the crystal may be unstable against one.", "The hull is built from a list of measured and predicted phases of these elements, in the same method. Most of those were relaxed by a learned potential and then loosely by DFT, which in a few left the potential's cell as it was.", "In our tests the cohesive energies of 22 transition metals missed by 0.4 eV per atom on average, and a compound carries its elements' errors in proportion.", "The states at the Fermi level are averaged over about 0.1 eV.", "A label such as Ti1 counts that element's sites, in the structure's order.", "The formation energy is relative to ω-Ti (lower in r²SCAN than its usual form) and N₂ molecules.", "Our list of phases has no other structure of this formula, so none was compared."], "caution": "Some of these results are doubtful; see the notes after them.", "values": {"formation_energy_eV_per_atom": -0.843, "energy_above_hull_meV_per_atom": 32, "cohesive_energy_eV_per_atom": 5.55, "band_gap_eV": 0.0, "states_at_fermi_level_per_eV_per_atom": 0.51, "unenhanced_sommerfeld_coefficient_mJ_per_K2_per_mol_of_atoms": 1.21, "density_g_per_cm3": 4.68, "volume_Å3_per_atom": 14.58, "magnetic_order": "none", "dimensions_of_bonding": 3, "is_polar": false, "nearest_neighbours_Å": {"Ti–N": 2.06}, "neighbours": {"Ti1": "2 N at 2.07 Å (93° apart) and 11 Ti (1 at 2.84, 8 at 2.92 and 2 at 3.02 Å)", "Ti2": "1 N at 2.06 Å and 11 Ti (1 at 2.81, 8 at 2.92 and 2 at 3.02 Å)", "N": "6 Ti (2 at 2.06 and 4 at 2.07 Å) [NTi₆ octahedron, angles 87 to 93°]"}, "lowest_mixture_of_other_formulas": [{"formula": "Ti2N", "space_group": "P4_2/mnm", "share_of_atoms": 0.6, "formation_energy_eV_per_atom": -1.458, "structure_is_from": "the Materials Project"}, {"formula": "Ti", "share_of_atoms": 0.4}], "energy_above_that_mixture_meV_per_atom": 32}, "structure": {"cell": {"a": 6.972, "b": 6.928, "c": 3.018}, "sites": [["Ti", "4g", 0.2963, 0, 0], ["Ti", "4j", 0, 0.203, 0.5], ["N", "2c", 0.5, 0, 0.5]], "relaxed_in": "r²SCAN", "before_relaxation": {"source": "a calculated one from the Alexandria database", "space_group": "Cmmm", "cell": {"a": 6.957, "b": 6.976, "c": 3.028}, "sites": [["Ti", "4g", 0.2947, 0, 0], ["Ti", "4j", 0, 0.204, 0.5], ["N", "2c", 0.5, 0, 0.5]]}}, "notes_on_the_results": {"notes": ["In a separate calculation of its elastic constants at 0 K, a strain lowered the structure's energy, so it came out mechanically unstable. These values are for it undistorted.", "The relaxed crystal is itself among the listed phases, one from Alexandria.", "No lower state came from starting with parallel spins."]}, "run_times": {"relaxation_and_ground_state": ["The learned potential PET-MAD, first guess at the structure, which DFT may not use (5 atoms): 14 s on 4 vCPUs (AMD EPYC).", "r²SCAN single point, 5 runs (5 atoms): from 6 s (128 k-points, spin-polarised) to 16 s (1,152 k-points) on 4 vCPUs, summing to 58 s.", "r²SCAN relaxation (5 atoms, 512 k-points, 6 steps): 13 s on 4 vCPUs (Intel Xeon 6975P-C).", "r²SCAN single point with band energies (5 atoms, 576 k-points, bands at 443 k-points): 12 s on 4 vCPUs (Intel Xeon 6975P-C).", "Together these used 6.5 vCPU-minutes."]}}